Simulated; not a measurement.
{"formula": "Cu2MnSnSe3S", "space_group": "Cm", "property": "magnetocrystalline anisotropy and orbital moments", "method": {"name": "r²SCAN with spin–orbit coupling, in the projected form, by second variation", "program": "dft", "known_error": "On insulators with first-row d³ or high-spin d⁵ ions in our tests, it missed the measured anisotropy by up to 0.35 meV per magnetic atom. On eight of those in the DFT code, second variation missed by up to 0.13 meV, which was half of that crystal's measured value, and gave the wrong sign for one with a tiny anisotropy. r²SCAN has no unique form for spins that can tilt. On 60 random magnets with small cells, in the DFT code but with older PAW data and coarser k-meshes, the spin–orbit part in its multicollinear form, which we trust less, differed from the projected form's by a median of 21%, and had the other sign for 6. In the projected form, second variation came within 10% of self-consistent runs for 56 of the 58 of those that had both."}, "notes": ["These values belong to the calculated collinear order, which may well not be the real one, and another order would have others.", "In the calculated order, spins are opposed in half of the Mn–Mn pairs at 5.69 Å and in half at 6.92 Å. The real crystal's pattern can be another.", "The anisotropy is for 0 K, and includes the dipolar energy. We haven't tested the orbital moments against measurements.", "The remaining notes are on the crystal's structure and ground state.", "r²SCAN can choose the wrong magnetic order, or give one to a crystal that really has none."], "caution": "The crystal's structure or ground state is in some doubt; see the notes after the results.", "values": {"anisotropy_constant_MJ_per_m3": 0.1, "anisotropy_energy_meV_per_magnetic_atom": 0.11, "easy_axis": "[0.66 0.03 1]", "hard_axis": "[1 −0.34 −0.36]", "direction_is_clear_of_the_known_error": false, "orbital_moments_μB": {"spins along [0.66 0.03 1]": {"Mn": 0.011}, "spins along [0.19 1 −0.16]": {"Mn": 0.009}}}, "structure": {"cell": {"a": 8.043, "b": 8.057, "c": 6.906, "beta": 125.44}, "sites": [["Cu", "4b", 0, 0.2359, 0], ["Mn", "2a", 0.4776, 0, 0.4737], ["Sn", "2a", 0.9967, 0, 0.4867], ["Se", "2a", 0.604, 0, 0.211], ["Se", "4b", 0.1295, 0.2557, 0.7594], ["S", "2a", 0.1092, 0, 0.2205]], "relaxed_in": "r²SCAN", "starting_structure": "a calculated one from the Open Quantum Materials Database"}, "ground_state": {"method": "r²SCAN", "program": "dft", "energy_above_hull_meV_per_atom": 30, "magnetic_order": "antiferromagnetic"}, "notes_on_the_results": {"notes": ["Spin–orbit coupling is added to the collinear state by second variation. In r²SCAN the spin moments within atomic spheres are Mn ±4.17 μB. Without spin–orbit coupling, and on a rough k-mesh, the gap is about 0.3 eV.", "The easiest direction comes out as [0.66 0.03 1]. Spins along [0.19 1 −0.16] cost 0.115 meV per magnetic atom more, and along [1 −0.34 −0.36], the hardest, 0.173. The barrier between the first two is K = 0.101 MJ/m³, to within about 0.002 from the k-points and their smearing. In our tests on insulators semilocal functionals have missed by as much as this K, so which direction is easiest is in some doubt. The order has less symmetry than the crystal, and this is for the domain whose spins are reversed by the shortest step along [1 −1 0] and kept by that along [110].", "In meV per magnetic atom, the energy along [0.19 1 −0.16] less that along [0.66 0.03 1] is made of +0.121 from spin–orbit coupling in second variation and −0.006 from the dipolar fields between the atoms (without a sample's shape). Half the change in each element's spin–orbit energy is Cu +0.001, Mn +0.069, Sn +0.019, Se +0.033, S −0.001. That splits what two elements cause together equally between them, and would add up to the first part if second order were exact.", "Orbital moments are means over a site's atoms, projected on orthogonalised (Löwdin) atomic orbitals, in second variation, and positive where parallel to the atom's spin.", "The dipolar part is summed over the spin density of the run without spin–orbit coupling. It leaves out each atom's field on itself, taking an atom to be all the points that lie nearest to it. With touching spheres as the atoms, it would be −0.008 meV per magnetic atom, in place of −0.006.", "In its projected form, r²SCAN sees the spin density only along the direction that is being tested, so a tilt of the spins away from that direction has no exchange field.", "The finest k-mesh has 480 points, with a smearing of 0.05 eV. The directions are compared by their free energies at that smearing. The PAW data and the cutoff, of 528 eV, are the defaults of the DFT code.", "The remaining notes are on the crystal's structure and ground state.", "Calculated moments can open a gap as narrow as this crystal's in one that is really a metal, as r²SCAN's do in TaSe₂, though a real gap may also be wider."]}, "run_times": {"this_property": ["r²SCAN single point (16 atoms, 60 k-points, spin-polarised): 80 s on 8 vCPUs (Intel Xeon).", "NumPy and SciPy, dipolar sum over the spin density: 10 s on 8 vCPUs (Intel Xeon).", "r²SCAN single point with force-theorem magnetic anisotropy, continued from the converged state (16 atoms, 60 k-points, 480-point k-mesh for the non-self-consistent bands, spin-polarised): 23 min on 8 vCPUs (Intel Xeon).", "Together these used 3.3 vCPU-hours."]}}